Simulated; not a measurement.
{"property": "formation energy and charge levels of a defect in a 2D semiconductor or insulator", "host": "monolayer InSe (GaSe type)", "formula": "InSe", "defect": "Se on a site of In", "symbol": "Se_In", "series": ["Atoms on a site of In, in monolayer InSe, with what is put in changing", "Monolayers with Se on the site of a cation, with the host changing"], "method": "Plane-wave PAW DFT in our DFT code, on a free-standing monolayer that repeats only in its plane, with no symmetry and no vibrations. r²SCAN+rVV10 made 99 rough relaxations in a cell of 36 sites at one k-point, from different sites, remade bonds, random moves and net spins, and from the lowest neutral shapes among 120 relaxations in the learned potential PET-MAD and in another. r²SCAN+rVV10 relaxed the lowest few at each charge in the main cell of 144 sites at Γ, and HSE06, which has no dispersion here, relaxed the lowest few of those, and each charge's shape at the next. r²SCAN+rVV10 also tried HSE06's lowest. rev-vdW-DF2 relaxed only r²SCAN+rVV10's lowest, or failing that HSE06's. Each of these three functionals has its own lattice, which is held. Forces were brought under 0.025 eV/Å. The charges from −2 to +2 were tried. The screened hybrid is a single point on HSE06's structure. It is r²SCAN with a share of exact exchange that follows the sheet's calculated screening, from 14% at short range to 100% at long range. Spin–orbit coupling is only in the values that name it, which are single points with any moment along the normal. Each listed charge's lowest state in the main cell was tested by our DFT code's search for lower electronic states. A charged cell is corrected to a lone defect by our own form of the dielectric-slab correction (after Komsa and others, Phys. Rev. X 4, 031044), with r²SCAN+rVV10's static polarisabilities and the far atoms' potentials.", "lab_check_and_known_error": "This kind missed its lab check for levels, sites and ionisation energies, and passed it for the type of doping. The levels were measured by tunnelling in Mo and W dichalcogenides on substrates, while these sheets are free, and are themselves uncertain by 0.1 to 0.35 eV. With spin–orbit shifts added, HSE06's one-electron levels missed 21 measured depths by 0.30 eV on average (14% of the gap, against a mark of 10%), mostly by being shallower, and ordered 87% of clearly different pairs rightly. Its charge transition levels missed 12 by 0.29 eV (15%), the screened hybrid's by 0.27 (14%), and both ordered only 55% rightly. HSE06 had the measured type of doping in 24 of 26 cases, and the site, shape or spin in 10 of 14, some of them measured on thicker crystals, and two hosts' ionisation energies missed by 3% on average. Before doubtful measurements were set aside those were 25 of 29, 10 of 15 and, for three hosts, 6%. No formation energy was checked against a measurement. In r²SCAN+rVV10, and mostly in Mo and W dichalcogenides, a cell about twice as large moved formation energies and levels by 0.02 eV on average (under 1% of the mean energy or gap), though a shallow carrier's can move by 0.2. In that functional VASP repeated 49 formation energies to 0.02 eV on average (0.7% of their mean size), and 99 levels to under 0.01 eV (0.3% of the gap). In 59 cases from across this kind, a search with three times the starts found an HSE06 state that was over 0.1 eV lower (4% of a typical gap) at 10 of 195 charges, by up to 0.85 eV, though at none in a Mo or W dichalcogenide.", "definitions": "A defect counts as named while its guests stay near their sites and no other atom leaves its own by most of a bond. Other defects of the same atoms, such as swaps, weren't searched in full. Charge transition levels are thermodynamic, between the lowest shapes and spins found at each charge, and include the weakly screened energy of charging a sheet in vacuum. Of the band gaps, only the screened hybrid's and G₀W₀'s have that energy too, so a level just beyond another method's edge (a negative depth) can be inside a free sheet's gap. The screened hybrid's depths can be a few tenths of an eV too large, as its gap is mostly wider than G₀W₀'s and lacks spin–orbit coupling. A substrate or a dielectric would narrow the gap, and make donors and acceptors shallower. A carrier spreads over the cell if its mean weight on the outer half of the atoms is over 60% of that on all. A charge that is only such a carrier isn't counted, and a method that doesn't hold a charge has no value for its levels. A defect that is positive at mid-gap acts as a donor, and one that is negative as an acceptor, while a neutral one may still be a deep trap. There two charges are given where a level lies within 0.1 eV, and a neutral defect's spread carrier counts as given up. The screening length is 2π times the in-plane polarisability. One-electron levels are Kohn–Sham eigenvalues above that method's valence band, aligned by the far atoms with no charge correction. They're among the ten bands on either side of the last filled one, less those that spread over the cell. Without spin or spin–orbit coupling each holds two electrons. HSE06's solid reservoirs have r²SCAN+rVV10's cells, which are scaled to its own minimum unless they hold layers, chains or molecules. In a limit that is rich in one of the host's elements, the monolayer sets the other's, and no further compound is considered. A method in which the monolayer is unstable against its elements has no such limits. Heights count from the bent sheet, and nearest atoms are in Å from the defect's middle, with z along the normal. Moments are Hirshfeld's. A small v is a vacancy.", "notes": ["Se_In(0) is counted, in r²SCAN+rVV10 and the runs that start from it, with another shape. There: One Se lies 0.43 Å inwards and 0.18 Å sideways from a site of In, with 1 Se at 2.37 Å and 1 In at 2.66 Å. From it, that site's other neighbours are 2 Se at 3.01 and 3.40 Å. The sheet bends by 0.2 Å across the cell.", "At the charge +1 the atoms ended as another defect than HSE06's, or didn't settle, in rev-vdW-DF2, so those values are left out.", "In the screened hybrid the charge +2 isn't listed as stable, since it's the lowest only at Fermi levels where the perfect sheet itself traps carriers, or within 0.05 eV of those."], "host_values": {"lattice_constants_Å": {"HSE06": [4.039], "r²SCAN+rVV10": [4.007], "rev-vdW-DF2": [4.049]}, "bonds_in_HSE06_Å": {"In–Se": [2.65], "In–In": [2.8]}, "band_gap_eV": {"HSE06": 2.27, "screened hybrid": 3.18, "r²SCAN+rVV10": 2.07, "rev-vdW-DF2": 1.46, "r²SCAN+rVV10 with spin–orbit coupling": 2.05, "G₀W₀ from r²SCAN, on HSE06's structure": 3.02}, "valence_band_from_the_vacuum_eV": {"HSE06": -6.43, "screened hybrid": -6.95, "r²SCAN+rVV10": -6.27, "rev-vdW-DF2": -6.16, "r²SCAN+rVV10 with spin–orbit coupling": -6.24}, "static_screening_length_in_r²SCAN+rVV10_Å": 40.1, "carriers_trapped_by_the_perfect_sheet": {"about": "In the same cells and methods, the sheet with no defect was searched for a pair of holes or of electrons that traps itself, from joined atoms and broken bonds, and in HSE06 for a single carrier, from a few distortions. A positive depth means that they are lower trapped than in the band, and a negative one that the state is metastable. No barrier to trapping was calculated, and none of this was checked against a measurement.", "states": [{"carriers": "a hole", "structure_in_HSE06": "No bond is made or broken. The largest moment is 0.09 μB, on Se.", "transition": "(+1/0)", "above_the_valence_band_eV": {"HSE06": -0.24, "screened hybrid": 0.2}}, {"carriers": "two holes", "structure_in_HSE06": "One In lies 1.09 Å outwards from a site of In, with 3 Se at 2.52 Å. One In lies 1.09 Å outwards from a site of In, with 3 Se at 2.52 Å. Those two sites are 2.80 Å apart, one above the other.", "transition": "(+2/0)", "above_the_valence_band_eV": {"HSE06": -0.41, "screened hybrid": -0.05, "r²SCAN+rVV10": -0.74}}]}, "formation_energy_eV_per_formula_unit": {"HSE06": -1.29, "r²SCAN+rVV10": -1.2, "rev-vdW-DF2": -0.89}}, "formation_energy_when_neutral_eV": {"caution": "Some of these results are doubtful; see the notes after them.", "from solid Se (P3_121) and solid In (I4/mmm)": {"HSE06": 2.73, "r²SCAN+rVV10": 2.79, "rev-vdW-DF2": 2.39}, "In-rich": {"HSE06": 4.03, "r²SCAN+rVV10": 3.99, "rev-vdW-DF2": 3.28}, "Se-rich": {"HSE06": 1.44, "r²SCAN+rVV10": 1.59, "rev-vdW-DF2": 1.5}, "notes_on_the_results": {"caution": ["At the charge 0, r²SCAN+rVV10 has another shape or spin than HSE06, and rev-vdW-DF2 starts from that."]}}, "charge_with_the_Fermi_level_at_mid_gap": {"HSE06": "0 or -1", "screened hybrid": "0 or -1", "r²SCAN+rVV10": "0 or -1"}, "charges_stable_within_the_gap": {"HSE06": [1, 0, -1], "screened hybrid": [1, 0, -1]}, "charge_transition_levels": [{"transition": "(+2/+1)", "from_the_vacuum_eV": {"HSE06": -6.85, "screened hybrid": -6.92, "r²SCAN+rVV10": -6.82, "r²SCAN+rVV10 with spin–orbit coupling": -6.82}, "above_the_valence_band_eV": {"HSE06": -0.41, "screened hybrid": 0.03, "r²SCAN+rVV10": -0.55, "r²SCAN+rVV10 with spin–orbit coupling": -0.58}, "below_the_conduction_band_eV": {"HSE06": 2.68, "screened hybrid": 3.15, "r²SCAN+rVV10": 2.62, "r²SCAN+rVV10 with spin–orbit coupling": 2.62}, "notes_on_the_results": {"caution": ["In HSE06 and the screened hybrid the perfect sheet's own level for trapped holes is deeper than this one or within 0.2 eV of it, so in this step the defect holds them little better, if at all."]}}, {"transition": "(+1/0)", "caution": "Some of these results are doubtful; see the notes after them.", "from_the_vacuum_eV": {"HSE06": -5.79, "screened hybrid": -5.97, "r²SCAN+rVV10": -5.96, "r²SCAN+rVV10 with spin–orbit coupling": -5.96}, "above_the_valence_band_eV": {"HSE06": 0.65, "screened hybrid": 0.98, "r²SCAN+rVV10": 0.31, "r²SCAN+rVV10 with spin–orbit coupling": 0.28}, "below_the_conduction_band_eV": {"HSE06": 1.62, "screened hybrid": 2.2, "r²SCAN+rVV10": 1.76, "r²SCAN+rVV10 with spin–orbit coupling": 1.77}, "notes_on_the_results": {"caution": ["At the charge 0, r²SCAN+rVV10 has another shape or spin than HSE06, and rev-vdW-DF2 starts from that."]}}, {"transition": "(0/-1)", "caution": "Some of these results are doubtful; see the notes after them.", "from_the_vacuum_eV": {"HSE06": -5.32, "screened hybrid": -5.37, "r²SCAN+rVV10": -5.3, "rev-vdW-DF2": -5.25, "r²SCAN+rVV10 with spin–orbit coupling": -5.3}, "above_the_valence_band_eV": {"HSE06": 1.12, "screened hybrid": 1.58, "r²SCAN+rVV10": 0.97, "rev-vdW-DF2": 0.91, "r²SCAN+rVV10 with spin–orbit coupling": 0.94}, "below_the_conduction_band_eV": {"HSE06": 1.15, "screened hybrid": 1.6, "r²SCAN+rVV10": 1.1, "rev-vdW-DF2": 0.56, "r²SCAN+rVV10 with spin–orbit coupling": 1.1}, "notes_on_the_results": {"caution": ["At the charge 0, r²SCAN+rVV10 has another shape or spin than HSE06, and rev-vdW-DF2 starts from that."]}}, {"transition": "(-1/-2)", "from_the_vacuum_eV": {"HSE06": -3.63, "screened hybrid": -3.77, "r²SCAN+rVV10": -3.75, "rev-vdW-DF2": -3.78, "r²SCAN+rVV10 with spin–orbit coupling": -3.75}, "above_the_valence_band_eV": {"HSE06": 2.8, "screened hybrid": 3.18, "r²SCAN+rVV10": 2.52, "rev-vdW-DF2": 2.38, "r²SCAN+rVV10 with spin–orbit coupling": 2.49}, "below_the_conduction_band_eV": {"HSE06": -0.53, "screened hybrid": 0.0, "r²SCAN+rVV10": -0.45, "rev-vdW-DF2": -0.92, "r²SCAN+rVV10 with spin–orbit coupling": -0.44}}], "agreement_of_the_methods": "HSE06, r²SCAN+rVV10 and rev-vdW-DF2 agree on the sign of the formation energy from the elements, and span 0.40 eV, or 14% of the largest. HSE06, screened hybrid and r²SCAN+rVV10 agree on its charge at mid-gap, though a level lies close to there. From the vacuum, the 3 functionals' (+2/+1) levels span 0.10 eV, or 4% of HSE06's gap. From the vacuum, the 3 functionals' (+1/0) levels span 0.18 eV, or 8% of HSE06's gap. From the vacuum, the 4 functionals' (0/-1) levels span 0.12 eV, or 5% of HSE06's gap. From the vacuum, the 4 functionals' (-1/-2) levels span 0.15 eV, or 7% of HSE06's gap.", "states": [{"charge": 2, "method": "HSE06", "net_spin_μB": 1, "structure": "One Se lies 1.89 Å inwards and 0.80 Å sideways from a site of Se, with 3 In at 2.52, 2.66 and 2.93 Å. One Se lies 0.66 Å inwards and 0.91 Å sideways from a site of In, with 1 Se at 2.36 Å and 1 In at 2.69 Å. From it, that site's other neighbours are 1 Se at 2.92 Å. Those two sites are 2.64 Å apart. Of the host's atoms, these have drawn apart: In–In from 2.80 to 4.01 Å. The sheet bends by 0.4 Å across the cell.", "largest_moments_μB": ["Se 0.59", "Se 0.20", "In 0.06", "Se 0.06"], "Bader_charges_e": ["Se -0.83", "Se -0.35"], "one_electron_levels_in_the_gap_eV": {"HSE06": ["2.11: up, empty, 55% on Se, 45% on In", "2.24: up, empty, 60% on Se, 40% on In", "1.08: down, empty, 85% on Se, 15% on In", "2.11: down, empty, 54% on Se, 46% on In"], "r²SCAN+rVV10 with spin–orbit coupling": ["0.68: empty", "1.76 (×2): empty", "1.83: empty", "1.92: empty", "2.03 (×2): empty"]}, "charge_correction_eV": 2.75, "nearest_atoms": ["Se -1.41 -0.29 0.69", "Se 2.12 0.95 0.58", "Se 3.19 -0.56 2.06", "In -3.10 0.67 2.29", "Se 1.37 2.82 2.70", "In -2.51 0.30 -1.66", "In 1.52 0.39 -1.98", "In -0.83 -3.16 0.85", "In 5.51 0.55 1.23", "In 3.38 4.08 1.46", "Se 1.32 2.90 -2.59", "Se 1.21 -3.96 2.33", "Se -0.56 -0.78 -3.05", "In 3.41 4.04 -1.34", "Se -2.64 -4.08 2.49", "In -0.65 -3.20 -1.91", "In 5.49 0.52 -1.56", "In -0.66 4.04 1.58", "In 3.27 -3.05 0.97"], "next_states_found": [{"higher_by_eV": {"HSE06": 0.34}, "net_spin_μB": 1, "structure": "One Se lies 0.06 Å inwards and 0.33 Å sideways from a site of In, with 2 Se at 2.36 Å. From it, that site's other neighbours are 1 Se at 3.07 Å and 1 In at 3.59 Å. The sheet bends by 0.2 Å across the cell."}]}, {"charge": 1, "method": "HSE06", "net_spin_μB": 0, "structure": "One Se lies 1.92 Å inwards and 0.83 Å sideways from a site of Se, with 3 In at 2.51, 2.65 and 2.90 Å. One Se lies 0.62 Å inwards and 0.64 Å sideways from a site of In, with 1 Se at 2.36 Å and 1 In at 2.60 Å. From it, that site's other neighbours are 1 Se at 3.49 Å. Those two sites are 2.65 Å apart. Of the host's atoms, these have drawn apart: In–In from 2.80 to 4.04 Å. The sheet bends by 0.5 Å across the cell.", "Bader_charges_e": ["Se -0.82", "Se -0.40"], "one_electron_levels_in_the_gap_eV": {"HSE06": ["0.20: filled, 87% on Se, 13% on In"], "r²SCAN+rVV10 with spin–orbit coupling": ["0.36 (×2): filled", "1.85 (×2): empty", "2.00 (×2): empty"]}, "charge_correction_eV": 0.7, "nearest_atoms": ["Se -1.38 -0.25 0.70", "Se 1.99 0.84 0.69", "Se 3.32 -0.54 2.07", "In -3.02 0.76 2.30", "In 1.70 0.42 -1.86", "In -2.39 0.37 -1.67", "In -0.73 -3.08 0.84", "Se 1.47 3.17 3.24", "In 3.30 4.03 1.66", "In 5.57 0.62 1.21", "Se 1.31 -3.89 2.31", "Se -0.42 -0.69 -3.03", "Se 1.40 2.93 -2.53", "Se -2.54 -4.01 2.48", "In -0.41 4.07 1.81", "In -0.54 -3.10 -1.93", "In 3.43 4.05 -1.16", "In 3.38 -2.97 0.96"], "next_states_found": [{"higher_by_eV": {"HSE06": 0.28}, "net_spin_μB": 0, "structure": "One Se lies 0.33 Å outwards from a site of In, with 3 Se at 2.58 Å and 1 In at 2.91 Å."}, {"higher_by_eV": {"HSE06": 0.36}, "net_spin_μB": 2, "structure": "One Se lies 0.32 Å inwards and 0.17 Å sideways from a site of In, with 1 Se at 2.35 Å and 1 In at 2.76 Å. From it, that site's other neighbours are 2 Se at 2.97 Å."}]}, {"charge": 0, "method": "HSE06", "net_spin_μB": 1, "structure": "One Se lies 0.62 Å inwards and 0.94 Å sideways from a site of In, with 1 Se at 2.36 Å and 1 In at 2.69 Å. From it, that site's other neighbours are 2 Se at 2.89 and 3.85 Å. The sheet bends by 0.2 Å across the cell.", "largest_moments_μB": ["Se 0.57", "Se 0.21", "In 0.05", "Se 0.05"], "Bader_charges_e": ["Se -0.34"], "one_electron_levels_in_the_gap_eV": {"HSE06": ["0.23: up, filled, 80% on Se, 20% on In", "0.24: down, filled, 81% on Se, 19% on In", "1.35: down, empty, 85% on Se, 15% on In"], "r²SCAN+rVV10 with spin–orbit coupling": ["0.07 (×2): filled", "0.35: filled", "0.40: filled", "0.96: empty", "1.76: empty", "1.84: empty"]}, "nearest_atoms": ["Se 0.00 0.00 0.73", "Se 1.04 -1.53 2.20", "In -0.71 -0.57 -1.80", "Se -2.80 -1.67 2.78", "Se -0.79 1.95 2.70", "In 3.34 -0.44 1.30", "In 1.23 3.11 1.46", "In 1.26 3.07 -1.33", "Se -0.80 1.91 -2.58", "In -4.75 -0.55 1.59", "In -2.86 -3.87 1.53", "In 3.30 -0.47 -1.49", "In -2.86 3.04 1.48", "In 1.12 -4.06 1.18"], "next_states_found": [{"higher_by_eV": {"HSE06": 0.0}, "net_spin_μB": 1, "structure": "One Se lies 0.39 Å inwards and 0.18 Å sideways from a site of In, with 1 Se at 2.36 Å and 1 In at 2.67 Å. From it, that site's other neighbours are 2 Se at 2.96 and 3.49 Å. The sheet bends by 0.2 Å across the cell."}, {"higher_by_eV": {"HSE06": 0.55}, "net_spin_μB": 1, "structure": "One Se lies 1.79 Å inwards and 0.73 Å sideways from a site of Se, with 3 In at 2.60, 2.63 and 2.76 Å. One Se lies 0.79 Å inwards and 0.80 Å sideways from a site of In, with 1 Se at 2.37 Å and 1 In at 2.59 Å. From it, that site's other neighbours are 1 Se at 3.56 Å. Those two sites are 2.64 Å apart. Of the host's atoms, these have drawn apart: In–In from 2.80 to 3.48 Å. The sheet bends by 0.5 Å across the cell."}]}, {"charge": -1, "method": "HSE06", "net_spin_μB": 0, "structure": "One Se lies 0.70 Å inwards and 0.71 Å sideways from a site of In, with 1 Se at 2.36 Å and 1 In at 2.59 Å. From it, that site's other neighbours are 2 Se at 3.48 and 3.84 Å. The sheet bends by 0.3 Å across the cell.", "Bader_charges_e": ["Se -0.41"], "one_electron_levels_in_the_gap_eV": {"HSE06": ["0.13 (×2): filled, 66% on Se, 34% on In", "0.35: filled, 85% on Se, 15% on In", "0.42: filled, 90% on Se, 10% on In"], "r²SCAN+rVV10 with spin–orbit coupling": ["0.13 (×4): filled", "0.48 (×2): filled", "0.59 (×2): filled"]}, "charge_correction_eV": 0.68, "nearest_atoms": ["Se 0.00 0.00 0.71", "Se 1.18 -1.45 2.16", "In -0.42 -0.53 -1.79", "Se -2.65 -1.66 2.93", "Se -0.57 2.32 3.24", "In 1.27 3.10 1.65", "In 3.46 -0.37 1.27", "Se -0.60 1.98 -2.54", "In 1.39 3.10 -1.16", "In -4.49 -0.47 1.65", "In -2.48 3.07 1.74", "In -2.65 -3.77 1.53", "In 1.33 -3.94 1.14"]}, {"charge": -2, "method": "HSE06", "net_spin_μB": 1, "structure": "One Se lies 0.74 Å inwards and 0.66 Å sideways from a site of In, with 1 In at 2.51 Å. From it, that site's other neighbours are 3 Se at 2.94, 3.51 and 3.90 Å. The sheet bends by 0.1 Å across the cell.", "largest_moments_μB": ["Se 0.44", "Se 0.40"], "Bader_charges_e": ["Se -0.63"], "one_electron_levels_in_the_gap_eV": {"HSE06": ["0.02: up, filled, 66% on Se, 34% on In", "0.07 (×2): up, filled, 66% on Se, 34% on In", "0.15: up, filled, 67% on Se, 33% on In", "0.24: up, filled, 68% on Se, 32% on In", "0.51: up, filled, 88% on Se, 12% on In", "0.59: up, filled, 85% on Se, 15% on In", "0.82: up, filled, 91% on Se, 9% on In", "0.05 (×2): down, filled, 66% on Se, 34% on In", "0.08: down, filled, 68% on Se, 32% on In", "0.17: down, filled, 67% on Se, 33% on In", "0.25: down, filled, 70% on Se, 30% on In", "0.63: down, filled, 87% on Se, 13% on In", "0.67: down, filled, 86% on Se, 14% on In"], "r²SCAN+rVV10 with spin–orbit coupling": ["0.03 (×3): filled", "0.06 (×3): filled", "0.11 (×2): filled", "0.16 (×2): filled", "0.29 (×2): filled", "0.66: filled", "0.74: filled", "0.78: filled", "0.84: filled", "0.95: filled", "1.88: empty"]}, "charge_correction_eV": 2.74, "nearest_atoms": ["Se 0.00 0.00 0.73", "In -0.35 -0.43 -1.72", "Se 1.48 -1.64 2.67", "Se -2.62 -1.72 3.05", "In 1.32 2.91 1.57", "Se -0.49 2.35 3.29", "In 3.42 -0.49 1.39", "In -4.36 -0.53 1.64", "In 1.44 3.04 -1.23", "In -2.34 2.98 1.67", "In -2.51 -3.78 1.59", "In 1.51 -3.87 1.39", "Se -0.50 2.01 -2.74"]}], "lowest_neutral_shapes_of_the_search": [{"method": "r²SCAN+rVV10, roughly, in the small cell", "above_the_lowest_eV": 0.0, "net_spin_μB": 1, "structure": "One Se lies 0.45 Å inwards and 0.46 Å sideways from a site of In, with 1 Se at 2.38 Å and 1 In at 2.65 Å. From it, that site's other neighbours are 2 Se at 3.02 and 3.32 Å."}, {"method": "r²SCAN+rVV10, roughly, in the small cell", "above_the_lowest_eV": 0.0, "net_spin_μB": 1, "structure": "One Se lies 0.05 Å outwards and 0.67 Å sideways from a site of In, with 2 Se at 2.62 Å and 1 In at 2.70 Å. From it, that site's other neighbours are 1 Se at 3.03 Å."}, {"method": "r²SCAN+rVV10, roughly, in the small cell", "above_the_lowest_eV": 0.0, "net_spin_μB": 1, "structure": "One Se lies 0.54 Å inwards and 0.12 Å sideways from a site of In, with 1 Se at 2.37 Å and 1 In at 2.64 Å. From it, that site's other neighbours are 2 Se at 3.05 and 3.41 Å. The sheet bends by 0.1 Å across the cell."}, {"method": "r²SCAN+rVV10, roughly, in the small cell", "above_the_lowest_eV": 0.02, "net_spin_μB": 1, "structure": "One Se lies 0.22 Å inwards and 0.57 Å sideways from a site of In, with 1 Se at 2.42 Å and 1 In at 2.68 Å. From it, that site's other neighbours are 2 Se at 3.02 and 3.07 Å."}], "run_times": ["r²SCAN+rVV10 single point in our DFT code (36 atoms): 12 s on 4 vCPUs (AMD EPYC).", "r²SCAN+rVV10 rough relaxations of the search, up to eight in turn, in our DFT code, 21 runs (36 atoms): 29 to 1,055 s each on 4 vCPUs (AMD EPYC, Intel Xeon).", "relaxations with a learned potential, and not DFT (36 atoms): 15 s on one shared H100.", "relaxations with the learned potential PET-MAD, and not DFT (36 atoms): 70 s on 16 vCPUs (Intel Xeon).", "r²SCAN+rVV10 single point in our DFT code, 7 runs (144 atoms): 79 to 243 s each on 16 vCPUs (AMD EPYC, Intel Xeon).", "r²SCAN+rVV10 relaxation in our DFT code, 18 runs (144 atoms): 119 to 986 s each on 16 vCPUs (AMD EPYC, Intel Xeon).", "HSE06 single point in our DFT code (144 atoms): 15 s on one H200.", "HSE06 relaxation in our DFT code, 5 runs (144 atoms): 384 to 2,896 s each on 16 vCPUs (AMD EPYC, Intel Xeon).", "HSE06 relaxation in our DFT code, 8 runs (144 atoms): 13 to 45 s each on one H200.", "HSE06 relaxation in our DFT code, 9 runs (144 atoms): 18 to 54 s each on one H100.", "HSE06 search for a lower electronic state in our DFT code, 5 runs (144 atoms): 48 to 71 s each on one H100.", "r²SCAN+rVV10 search for a lower electronic state in our DFT code, 6 runs (144 atoms): 357 to 2,156 s each on 16 vCPUs (AMD EPYC, Intel Xeon).", "screened hybrid single point in our DFT code (144 atoms): 53 s on one H200.", "screened hybrid single point with a search for a lower electronic state in our DFT code, 4 runs (144 atoms): 88 to 198 s each on one H100.", "rev-vdW-DF2 single point in our DFT code (144 atoms): 48 s on 16 vCPUs (AMD EPYC).", "rev-vdW-DF2 relaxation with a search for a lower electronic state in our DFT code, 5 runs (144 atoms): 120 to 1,376 s each on 16 vCPUs (AMD EPYC, Intel Xeon).", "r²SCAN+rVV10 spin–orbit single point in our DFT code (144 atoms): 18 s on one H200.", "r²SCAN+rVV10 spin–orbit single point with a search for a lower electronic state in our DFT code, 3 runs (144 atoms): 19 to 62 s each on one H100.", "r²SCAN+rVV10 spin–orbit single point with a search for a lower electronic state in our DFT code, 2 runs (144 atoms): 19 to 45 s each on one H200.", "HSE06 search for a lower electronic state in our DFT code (144 atoms): 54 s on one H200.", "r²SCAN+rVV10 search for a lower electronic state in our DFT code, in which at least one calculation stopped for want of memory (144 atoms): 177 s on 16 vCPUs (AMD EPYC).", "r²SCAN+rVV10 search for a lower electronic state in our DFT code (144 atoms): 15 s on one H200.", "screened hybrid single point with a search for a lower electronic state in our DFT code (144 atoms): 85 s on one H200."]}